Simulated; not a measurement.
{"step": "Ni(iPr-amd)2* → Ni(iPr-amd)* + iPr-amd*", "abbreviations": {"iPr-amd": "N,N'-diisopropylacetamidinate, C8H17N2"}, "face": "NiSi(111)", "about": "Part of a network of reactions for the thermal atomic layer deposition of NiSi on itself. The slab was cut from the crystal at rev-vdW-DF2's lattice (a = 5.156, b = 3.364, c = 5.600 Å), and is 8.2 Å thick, with its lowest 57% of atoms held and Ni and Si outermost. In rev-vdW-DF2 it had the lowest surface energy, by only 1 to 3%, of 39 endings of 9 low-index faces that aren't polar, each in its smallest cell, at chemical potentials midway between those of the film's equilibria with its two neighbouring solids. In rev-vdW-DF2's tests of this slab with Cl, CO and an adatom, a finer k-mesh than the energies' moved an energy of adsorption by up to 0.01 eV (0.8%), a wider cell (where the site was the same) by 0.009 eV (0.7%), and more held layers by 0.03 eV (2.3%), where the percentages are of those energies' mean size.", "method": "Plane-wave PAW DFT in our DFT code. rev-vdW-DF2 made the structures and vibrations, from starts that learned potentials proposed, and r²SCAN+rVV10, optB88-vdW and RPBE are single points on those structures. optB88-vdW is close kin to rev-vdW-DF2, so their agreement shows little, and RPBE has no dispersion, so it binds large fragments too weakly. A star marks what is adsorbed. Each fragment is alone in its cell on a clean face, where a film that grows is crowded and rough. Energies are electronic, with no zero-point energy unless they say so. The slab is Ni56Si64, with its lowest 68 atoms held, in a cell of 1.54 nm² by 27.5 Å, with a dipole correction. Its k-mesh is 2×2 shifted for structures and 3×3 shifted for energies, which are extrapolated from a Gaussian smearing of 0.2 eV. Each energy had a search for lower electronic states. rev-vdW-DF2's also tested for a magnet, and the other methods have spin only where it found one. Wavenumbers are with the slab held still, so by the reduced mass the stretch of a bond to one of its atoms is too low, by up to about half where that atom is much the lighter. Reactants and products are each at their lowest found, and apart, from runs that aren't among those timed here. For a metal complex that any cycle doses, a whole silane, H2, O2, O3 and N2O, that is only among the forms in which it lands from the gas. Free molecules and solids were relaxed in rev-vdW-DF2 too, in cells and meshes of their own, and each method has one cutoff for them and the slab. Atoms count as bonded within 1.22 times the sum of their covalent radii plus 0.1 Å, and hollows of different stacking aren't told apart.", "search": "The learned potential PET-MAD began 32 scans, and refined the lowest. Another learned potential climbed from 32 copies of the lowest tops. A second search began from a low pose of Ni(iPr-amd)2* that DFT had relaxed. DFT tried 5 of the lowest paths, and a lower one may exist. Moves between sites and conformers are taken to be faster than the step. One calculator jumped between all these structures, which is the likely cause of any warning on its trajectory's energy.", "known_errors": ["Against 15 barriers of small molecules on Ru, Rh, Ir and NiAl, derived from measurements (three are those of functionals that match molecular beams, one of them RPBE), the mean absolute error was 0.41 eV (46% of the mean size) in rev-vdW-DF2, 0.50 (55%) in r²SCAN+rVV10, 0.35 (39%) in optB88-vdW and 0.16 (18%) in RPBE. On average rev-vdW-DF2 put the 7 from the gas 0.56 eV (77%) too low, the 5 splittings on the surface 0.29 eV (31%) too low and the 3 recombinations 0.28 eV (22%) too high. In rev-vdW-DF2, 29 differences between them of over 0.2 eV (0.87 on average) were 58% off, and 86% had the right sign. So rev-vdW-DF2 missed our pass mark (0.2 eV and 25%, with differences under 50% off and 85% right in sign). RPBE met it. Trends between faces are barely tested. No measured case had a halogen, a precursor or a large ligand, or was on Mo or a silicide.", "In all 26 whole reactions that were checked against tabulated enthalpies (of metal halides, carbonyls and RuO₄), all four methods put the way from the gaseous precursor to the film too far uphill, by a mean 1.6 to 1.9 eV a molecule (47% to 57% of the mean size). Their spread doesn't show this error, and how it's shared among the steps is unknown.", "A random 162 steps were searched again on PET-MAD alone, about three times as hard and from another seed. In rev-vdW-DF2 its top was over 0.1 eV lower (about 14% of a typical barrier) in 24, and that much higher in 11. Only 10 of the lower ones were converged saddles that lead to the products, and those were at most 0.5 eV lower.", "As a test of the program alone, VASP made r²SCAN+rVV10 single points on the same structures for 1099 steps of smaller fragments without spin. Its barriers differed from our DFT code's by a mean 0.004 eV (0.6% of their mean size), and by at most 0.03."], "outcome": "In DFT a rough band between a minimum of the reactants and one of the products showed no saddle above both, so the top is the highest minimum on it.", "reaction_energy_eV": {"rev-vdW-DF2": -2.69, "r²SCAN+rVV10": -2.86, "optB88-vdW": -2.53, "RPBE": -3.08, "range": "0.55 eV, 20% of their mean size (0.33 eV without RPBE)", "signs": "agree"}, "in_rev-vdW-DF2": {"apart": {"Ni(iPr-amd)2*": "Ni to 2 Ni and 3 Si; N to 1 Si (×2)", "Ni(iPr-amd)*": "Ni to 2 Ni and 3 Si; N to 1 Si", "iPr-amd*": "C to 1 Si; N to 1 Si (×2)"}, "along_the_path": {"before": {"eV_against_the_top_on_the_structures_mesh": -0.71, "parting_Ni1–N18_Å": 2.13, "bonded": "Ni to 2 Ni and 3 Si; N to 1 Si (×2)"}, "top": {"eV_against_the_top_on_the_structures_mesh": 0.0, "parting_Ni1–N18_Å": 3.52, "bonded": "Ni to 2 Ni and 3 Si; N to 2 Si; N to 1 Ni; N to 1 Si"}, "after": {"eV_against_the_top_on_the_structures_mesh": 0.0, "parting_Ni1–N18_Å": 3.52, "bonded": "Ni to 2 Ni and 3 Si; N to 2 Si; N to 1 Ni; N to 1 Si"}}, "at_the_top": {"bonds_to_the_slab_Å": {"Ni1–Si(s)": [2.21, 2.25, 2.27], "Ni1–Ni(s)": [2.59, 2.65], "N7–Si(s)": [2.03, 2.04], "N34–Ni(s)": [2.13], "N45–Si(s)": [1.94]}, "own_bonds_Å": {"C2–C6": 1.51, "C6–N7": 1.46, "N7–C8": 1.52, "C8–C10": 1.52, "C8–C14": 1.52, "C6–N18": 1.28, "N18–C19": 1.47, "C19–C21": 1.52, "C19–C25": 1.53, "C29–C33": 1.51, "C33–N34": 1.31, "N34–C35": 1.49, "C35–C37": 1.52, "C35–C41": 1.54, "Ni1–N45": 2.08, "C33–N45": 1.4, "N45–C46": 1.5, "C46–C48": 1.53, "C46–C52": 1.53}, "bader_charge_e": -1.65, "bader_charges_e": {"Ni1": -0.19, "C2": -0.0, "C6": 0.95, "N7": -1.37, "C8": 0.27, "C10": 0.01, "C14": 0.01, "N18": -1.1, "C19": 0.35, "C21": 0.02, "C25": 0.03, "C29": 0.01, "C33": 0.95, "N34": -1.09, "C35": 0.33, "C37": 0.01, "C41": 0.02, "N45": -1.3, "C46": 0.31, "C48": 0.02, "C52": 0.01}, "work_function_eV": {"clean": 4.92, "with_it": 3.46}, "d_band_centre_of_the_bonded_atoms_when_clean_eV": -2.11, "largest_move_of_a_slab_atom_Å": 1.01, "wavenumbers_cm-1": "38 52 60 65 72 77 85 88 93 103 121 124 134 140 148 155 155 165 169 175 181 189 192 206 227 234 237 244 248 260 263 269 277 284 288 297 307 310 347 373 389 398 410 427 432 444 448 483 492 542 554 571 622 642 663 748 775 791 795 853 859 893 894 896 900 904 905 922 928 931 932 935 980 997 999 1005 1022 1087 1088 1098 1104 1108 1113 1116 1124 1129 1145 1150 1152 1171 1235 1266 1279 1300 1302 1307 1331 1337 1340 1341 1341 1344 1348 1350 1358 1362 1363 1368 1378 1408 1412 1413 1415 1418 1420 1420 1424 1425 1429 1431 1437 1440 1444 1445 1447 1450 1451 1454 1458 1498 1614 2861 2885 2891 2907 2924 2926 2926 2927 2931 2931 2933 2938 2939 2959 2986 2988 2993 2994 2995 2995 2999 3002 3003 3007 3007 3009 3012 3014 3016 3022 3035 3047 3052 3055"}}, "notes": ["Another path has a saddle in rev-vdW-DF2, at +0.31 eV from this top."], "notes_on_the_results": {"doubts": ["The top moves an atom of the slab by 1.01 Å, so it doesn't simply lie on the face as that was cut."]}, "run_times": ["a search for a fragment's poses with the learned potential PET-MAD (175 atoms): 8,866 s on 16 vCPUs (Intel Xeon).", "a search for a step's saddles with the learned potential PET-MAD, 2 runs (175 atoms): 4,660 to 5,460 s each on 16 vCPUs (Intel Xeon).", "rev-vdW-DF2 search for a saddle and its ends in our DFT code, with the learned potential PET-MAD choosing the steps, 2 runs (175 atoms): 5,317 to 7,211 s each on 16 vCPUs (AMD EPYC, Intel Xeon).", "rev-vdW-DF2 relaxation of a slab in our DFT code (120 atoms): 55 s on 16 vCPUs (AMD EPYC).", "rev-vdW-DF2 single point on a slab in our DFT code, with a search for lower electronic states, 3 runs (120 to 175 atoms): 36 to 1,332 s each on 16 vCPUs (AMD EPYC, Intel Xeon).", "r²SCAN+rVV10 single point on a slab in our DFT code, with a search for lower electronic states, 2 runs (120 to 175 atoms): 214 to 298 s each on 16 vCPUs (AMD EPYC).", "optB88-vdW single point on a slab in our DFT code, with a search for lower electronic states, 2 runs (120 to 175 atoms): 69 to 350 s each on 16 vCPUs (AMD EPYC, Intel Xeon).", "RPBE single point on a slab in our DFT code, with a search for lower electronic states, 2 runs (120 to 175 atoms): 54 to 113 s each on 16 vCPUs (AMD EPYC).", "searches for saddles and their ends with a learned potential, and not DFT (175 atoms): 40 s on one shared H100.", "rev-vdW-DF2 force constants of an adsorbate by finite differences in our DFT code, 10 runs (175 atoms): 852 to 3,839 s each on 16 vCPUs (AMD EPYC, Intel Xeon)."]}